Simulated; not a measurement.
{"formula": "Ba2SmInSe5", "space_group": "Cmc2_1", "property": "surface energy and band edges", "of": {"face": "(1 1 3)", "terminations": ["In, with Se at 0.48 Å beneath it as cut", "Se, with Ba at 0.87 Å beneath it as cut"]}, "method": {"name": "r²SCAN+rVV10 on a slab", "program": "our DFT code"}, "notes": ["The cut breaks 8.4 Ba–Se (3.27 to 3.86 Å), 2.3 Sm–Se (2.88 to 2.99 Å) and 1.1 In–Se (2.62 Å) bonds per nm², for the two new faces together.", "The slab's two sides differ, so its energy and stress are their means, and any pair of numbers is in the order of the terminations.", "The slab is bare and stoichiometric. A learned potential (PET-OMat) chose its cut.", "The remaining notes are on the crystal's structure and ground state.", "Sm is calculated as trivalent, with its 4f electrons held in the core, so their moment and levels are left out. Its PAW file is pslibrary's, regenerated with an added f projector that was set by agreement with VASP.", "Sm's empty 4f level may really lie below the conduction band, and narrow the gap.", "The gap in r²SCAN+rVV10 is typically 20 to 30% too narrow, by our tests."], "caution": "Some of these results are doubtful; see the notes after them.", "structure": {"cell": {"a": 4.302, "b": 18.905, "c": 13.325}, "sites": [["Ba", "4a", 0, 0.1164, 0], ["Ba", "4a", 0, 0.1312, 0.3675], ["Sm", "4a", 0, 0.211, 0.6646], ["In", "4a", 0, 0.4486, 0.2449], ["Se", "4a", 0, 0.0481, 0.6322], ["Se", "4a", 0, 0.2909, 0.021], ["Se", "4a", 0, 0.3143, 0.3158], ["Se", "4a", 0, 0.3588, 0.6813], ["Se", "4a", 0, 0.4948, 0.9166]], "relaxed_in": "r²SCAN+rVV10", "starting_structure": "a measured one from the Crystallography Open Database", "slab": {"atoms": 108, "thickness_A": 18.3, "surface_cell": {"a": 9.69, "b": 18.55, "gamma": 81.1}}}, "values": {"mean_surface_energy_J_per_m2": null, "ionisation_energy_eV": null, "electron_affinity_eV": null}, "ground_state": {"method": "r²SCAN+rVV10", "program": "our DFT code", "energy_above_hull_meV_per_atom": 0, "magnetic_order_without_4f_moments": "none"}, "notes_on_the_results": {"notes": ["As cut, the slab has an electric field inside, from a polar cut or from charge that passes between its sides, and it wasn't relaxed. Another termination of this face needn't have one. Such a field tilts a slab's levels, and makes its energy depend on its thickness. So its figures are unreliable, and none is given as a value."], "on_the_method": {"known_error": "None applies, since it gives no value."}}, "run_times": {"this_property": ["The learned potential PET-OMat, first guess at the structure, which DFT may not use (18 atoms): 8 s on 4 vCPUs (Intel Xeon).", "The learned potential PET-OMat, screening and relaxations of candidate slabs, 5 runs (at most 128 atoms): from 50 s (1 face) to 5.0 min (14 faces) on 16 vCPUs, summing to 12 min.", "Our DFT code, r²SCAN+rVV10 relaxation in a fixed cell (36 atoms, 8 k-points, cell with vacuum, 7 steps): 6.3 min on 4 vCPUs (Intel Xeon 6975P-C).", "Our DFT code, r²SCAN+rVV10 relaxation in a fixed cell, 5 runs (cell with vacuum): from 76 s (54 atoms, 8 k-points, 5 steps) to 25 min (180 atoms, 3 k-points, 8 steps) on 16 vCPUs (Intel Xeon), summing to 41 min.", "Our DFT code, r²SCAN+rVV10 relaxation in a fixed cell (90 atoms, 18 k-points, cell with vacuum, 8 steps): 13 min on 32 vCPUs (Intel Xeon).", "Our DFT code, r²SCAN+rVV10 single point, 9 runs: from 47 s (18 atoms, 30 k-points) to 7.0 min (54 atoms, 10 k-points, cell with vacuum) on 4 vCPUs (Intel Xeon), summing to 17 min.", "Our DFT code, r²SCAN+rVV10 single point, 4 runs: from 6 s (54 atoms, 21 k-points, cell with vacuum) to 19 s (108 atoms, 18 k-points, cell with vacuum) on one H100 GPU, summing to 44 s.", "Our DFT code, r²SCAN+rVV10 single point, 19 runs: from 16 s (36 atoms, 8 k-points, cell with vacuum) to 24 min (90 atoms, 26 k-points, cell with vacuum) on 16 vCPUs, summing to 2.2 h.", "Our DFT code, r²SCAN+rVV10 single point (180 atoms, 14 k-points, cell with vacuum): 39 min on 32 vCPUs (Intel Xeon).", "Our DFT code, r²SCAN+rVV10 single point with band energies, 2 runs (cell with vacuum): 7.1 min (54 atoms, 21 k-points, bands at 21 k-points) and 20 min (90 atoms, 26 k-points, bands at 14 k-points) on 16 vCPUs (Intel Xeon).", "Our DFT code, r²SCAN+rVV10 single point with band energies, 2 runs (18 atoms, 20 k-points, bands at 1 k-point): 24 to 41 s each on 4 vCPUs (Intel Xeon).", "Our DFT code, r²SCAN+rVV10 single point with band energies (180 atoms, 4 k-points, bands at 11 k-points, cell with vacuum): 20 min on 32 vCPUs (Intel Xeon).", "Our DFT code, HSE06 single point (18 atoms, 20 k-points): 3.4 min on 32 vCPUs (Intel Xeon).", "Our DFT code, HSE06 single point, unfinished (36 atoms, 8 k-points, cell with vacuum): 10 h on 16 vCPUs (Intel Xeon).", "Our DFT code, HSE06 single point, out of memory (108 atoms, 2 k-points, cell with vacuum): 23 s on 16 vCPUs (Intel Xeon).", "Together these used 259 vCPU-hours and 44 s of an H100.", "These runs were for 7 cuts of its faces together."]}}